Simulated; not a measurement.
{"formula": "LaCuTe2", "space_group": "P2_1/c", "property": "Bader charges", "method": {"name": "r²SCAN+rVV10, with Bader's analysis of the density", "program": "our DFT code", "known_error": "In our tests on over 100 crystals, our DFT code's and VASP's mean charges of an element differed by 0.01 e in the median, and by about 0.3 e at most, in perchlorates, where our DFT code's match a calculation with all the electrons."}, "notes": ["Sites are numbered by element in the order of the structure's list, and are given only where an element's atoms differ by 0.05 e or more.", "A Bader charge is not an oxidation state: in a salt it's usually smaller, and in an alloy it also counts how the atoms share the space.", "Our own script averages the atoms' charges, and gives any maximum of the density on a bond between two like atoms of a non-metal or metalloid to those atoms.", "The values leave out spin–orbit coupling.", "The remaining notes are on the crystal's structure and ground state.", "r²SCAN+rVV10 puts Cu's and Ag's filled d levels too high, so such a compound's gap is typically 0.6 to 1.1 eV too narrow, and can close.", "With spin–orbit coupling a gap in r²SCAN+rVV10 is usually too narrow, so it needn't be nearer the real one than the gap without."], "caution": "The crystal's structure or ground state is in some doubt; see the notes after the results.", "values": {"mean_charges_e": {"La": 1.7, "Cu": 0.18, "Te": -0.94}, "charges_of_unlike_sites_e": {"Te1": -1.02, "Te2": -0.85}, "mean_basin_volumes_Å3": {"La": 22.8, "Cu": 15.8, "Te": 36.2}}, "structure": {"cell": {"a": 7.184, "b": 8.088, "c": 7.677, "beta": 95.73}, "sites": [["La", "4e", 0.1916, 0.0487, 0.3021], ["Cu", "4e", 0.443, 0.6519, 0.4516], ["Te", "4e", 0.0934, 0.7192, 0.4971], ["Te", "4e", 0.399, 0.11, 0.724]], "relaxed_in": "r²SCAN+rVV10", "starting_structure": "a calculated one from the Alexandria database"}, "ground_state": {"method": "r²SCAN+rVV10", "program": "our DFT code", "energy_above_hull_meV_per_atom": 45, "magnetic_order": "none"}, "notes_on_the_results": {"notes": ["The remaining notes are on the crystal's structure and ground state.", "Learned potentials relaxed some other structures of this formula and put them higher, and DFT didn't calculate them, so one may still be lower."]}, "run_times": {"this_property": ["Our DFT code, r²SCAN+rVV10 single point with Bader charges (16 atoms, 90 k-points): 24 s on 16 vCPUs (AMD EPYC)."]}}